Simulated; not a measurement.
{"formula": "Sc2In3", "space_group": "P4/m", "property": "orbital make-up of the electronic states", "method": {"name": "r²SCAN, with Löwdin's projections of the states", "program": "our DFT code", "known_error": "In our tests on 61 crystals, our DFT code and VASP agreed within 0.05 eV on a centre and 1 point on a share nine times in ten, but another choice of orbitals often changes a share by 10 to 60% of itself, and typically moves a centre by 0.1 eV, or by 0.3 for an early metal's d and 0.7 for a metal's p."}, "notes": ["Our DFT code projects the states on free atoms' orbitals, made orthogonal by Löwdin's method, and our own script averages over energy, so counts and shares are approximate.", "A shell's centre is the mean energy of the middle 80% of its filled states, over all its element's atoms, and its marks are the means around their 10% and 90% points. Its count includes its share of the bonds, so a formally empty shell has one too.", "Energies are from the Fermi level, and states are counted down to −17 eV. A shell may have gaps between its marks, so its centre is a mean and needn't be a level. Weight in a distant band can pull a mark far out, and the centre too.", "Densities of states are of both spins, and are converged to about 5%, except beside narrow peaks and in dips. Those at the Fermi level are averaged over about 0.1 eV, so beside a steep edge they take in its tail.", "The rest of the states lies in shells that aren't named, such as most elements' outer s, or in no orbital, as between the atoms. Most metals' empty p shells aren't projected on, so their neighbours' counts and shares take in part of that weight.", "The d shell of Sc is wide enough to take in part of the neighbours' states, so its weight in the filled states and at the Fermi level can be too high.", "These states are calculated without spin–orbit coupling, which would split In 5p."], "caution": "The crystal's structure or ground state is in some doubt; see the notes after the results.", "structure": {"cell": {"a": 7.149, "c": 4.421}, "sites": [["Sc", "4j", 0.1967, 0.3762, 0], ["In", "1a", 0, 0, 0], ["In", "1d", 0.5, 0.5, 0.5], ["In", "4k", 0.104, 0.6841, 0.5]], "relaxed_in": "r²SCAN", "starting_structure": "a calculated one, made by putting other elements into a structure from the Materials Project or the Crystallography Open Database and relaxing it with the learned potential PET-OMat"}, "values": {"filled_shells": {"Sc 3d": {"electrons_per_atom": 1.9, "centre_eV": -1.45, "lower_mark_eV": -4.8, "upper_mark_eV": -0.2}, "In 5s": {"electrons_per_atom": 1.1, "centre_eV": -5.7, "lower_mark_eV": -8.4, "upper_mark_eV": -2.1}, "In 5p": {"electrons_per_atom": 2.3, "centre_eV": -2.85, "lower_mark_eV": -6.9, "upper_mark_eV": -0.7}}, "states_at_the_fermi_level_per_eV_per_atom": 0.66, "mean_states_per_eV_per_atom_in_ranges_from_the_fermi_level": {"−1.5 to 0 eV": 0.62, "−0.3 to 0 eV": 0.59, "0 to 0.3 eV": 0.68, "0 to 1.5 eV": 0.63}, "shares_at_the_fermi_level_percent": {"Sc 3d": 68, "In 5p": 23, "In 5s": 5, "the rest": 5}, "states_at_the_fermi_level_per_eV_per_atom_of_its_element": {"Sc 3d": 1.12, "In 5s": 0.051, "In 5p": 0.25}}, "ground_state": {"method": "r²SCAN", "program": "our DFT code", "energy_above_hull_meV_per_atom": 19, "magnetic_order": "ferromagnetic", "kind_of_order_is_decided_in_this_method": false}, "notes_on_the_results": {"notes": ["Within 1.5 eV of the Fermi level the density of states, per eV and atom and averaged over about 0.1 eV, is highest (0.78) at the upper end of that range. Within 1.5 eV of the Fermi level it is lowest (0.48) at +0.85 eV.", "The remaining notes are on the crystal's structure and ground state.", "The magnetic order is undecided, since the lowest states are too close to rank with confidence. DFT often gives a metal weak moments that the real one lacks, so this one's may not be real."]}, "run_times": {"this_property": ["Our DFT code, r²SCAN single point with density of states, 3 runs (10 atoms, 1,215-point k-mesh for the density of states, spin-polarised): from 53 s (200 k-points) to 93 s (768 k-points) on 16 vCPUs (AMD EPYC), summing to 3.3 min."]}}